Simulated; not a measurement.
{"formula": "Sr2Ge3O8", "space_group": "C2/m", "property": "point defect", "of": {"defect": "C on O's site", "site": ["O", "4i", 0.0936, 0, 0.3969]}, "method": {"name": "r²SCAN supercell at one k-point, searched from several starting structures in PBEsol, relaxed in VASP, given its energies by single points in our DFT code, corrected for its size, and set against HSE06's band edges", "program": "VASP 6.6.1 for the supercells' structures, with our DFT code for their energies, our DFT code for the band edges and the permittivity, and pydefect 0.10.1 for the correction", "known_error": "Twenty-four acceptors' levels were 0.26 eV from measured ones on average, and mostly too deep; formation energies were 0.5 eV off for Schottky and Frenkel pairs, nearly all in halides, and a like calculation of neutral oxygen vacancies was 0.8 eV off. All those tests but the oxygen vacancies' had VASP's energies for the supercells, and not our DFT code's. The cells weren't relaxed again in our DFT code, which would usually change the energies only slightly. A capture's relaxation and emission peak are more sensitive to that."}, "notes": ["The remaining notes are on the crystal's structure and ground state.", "The gap in r²SCAN is typically 20 to 30% too narrow, by our tests."], "caution": "Some of these results are doubtful; see the notes after them.", "structure": {"cell": {"a": 11.768, "b": 5.973, "c": 4.969, "beta": 109.83}, "sites": [["Sr", "4i", 0.2778, 0, 0.8312], ["Ge", "2a", 0, 0, 0], ["Ge", "4h", 0, 0.2639, 0.5], ["O", "4i", 0.0936, 0, 0.3969], ["O", "4i", 0.3983, 0, 0.5256], ["O", "8j", 0.0904, 0.218, 0.8828]], "relaxed_in": "r²SCAN", "starting_structure": "a calculated one from the Alexandria database"}, "values": {"host_band_gap_eV": 4.67, "stable_charges": null, "transition_levels": [{"charges": "+4/+1", "above_valence_band_eV": null, "below_conduction_band_eV": null}, {"charges": "+1/0", "above_valence_band_eV": null, "below_conduction_band_eV": null}, {"charges": "0/-1", "above_valence_band_eV": null, "below_conduction_band_eV": null}, {"charges": "-1/-2", "above_valence_band_eV": 3.89, "below_conduction_band_eV": 0.77}], "formation_energy_with_fermi_level_at_valence_band_top_eV": {"+4": null, "+3": null, "+2": -0.78, "+1": 2.0, "0": null, "-1": 7.83, "-2": 11.72}, "formation_energy_with_fermi_level_in_mid_gap_eV": null, "growth_for_these_energies": {"favours_the_defect": "most", "chemical_potentials_from_elements_at_0_K_eV": {"C": 0.0, "O": -2.74}, "in_equilibrium_with": ["the phases into which the crystal would decompose, in its place", "elemental C", "elemental Ge", "solid SrGeO₃ from the Materials Project", "solid SrGe₄O₉ from the Materials Project"]}, "unpaired_electrons": {"+4": 0, "+1": 1, "0": 0, "-1": 1, "-2": 0}}, "ground_state": {"method": "r²SCAN", "program": "our DFT code", "energy_above_hull_meV_per_atom": 51, "magnetic_order": "none"}, "notes_on_the_results": {"notes": ["Charges from +4 to −2 were calculated, in a supercell of 78 atoms whose images lie 9.9 Å apart. There, at one mean-value k-point, away from Γ, VASP relaxed 26 defect structures with PBEsol, and then, with r²SCAN, the best at each charge that the defect held. A relaxation stops, often at its first step in the second functional, once it is predicted to gain under 4 meV more in the first or 8 meV in the second, and that gain is counted. One that runs out of steps may have up to 50 meV left. The size correction (after Kumagai and Oba) uses a static permittivity of 8.1 to 15.4 by axis. Of three sites it is on the one that is lowest at a charge of −2, by 0.67 and 0.76 eV in PBEsol. Its other charges were started only there, and on another site its levels may differ.", "Aligned by the mean electrostatic potential, HSE06's valence-band top lies 0.86 eV below r²SCAN's, and its conduction-band bottom 0.32 eV above r²SCAN's, whose gap is 3.49 eV with the supercell's settings. Unless it is said below, a deep level stays put while those edges move, so its depth changes by that edge's shift.", "The formation energies and levels are from single points in our DFT code with r²SCAN, at the same k-point, on the structures that VASP relaxed: the perfect cell's and the defect's at charges of +4, +3, +2, +1, 0, −1 and −2. The elements' energies are our DFT code's too, as the chemical potentials are. The structures, the spins, the orbitals that decide which states count and the relaxation that follows a capture are VASP's. So are r²SCAN's own gap and band edges above, and the energy by which the perfect crystal traps a carrier, which therefore compares only roughly with the energies here.", "At a charge of −2, it has 3 Ge at 1.90 to 2.00 Å and 1 Sr at 2.50 Å, where O had 3 Ge at 1.91 to 2.08 Å and 1 Sr at 2.49 Å. At a charge of −1, with one unpaired electron and 62% of the atoms' spin on one C, it has 3 Ge at 1.91 to 2.01 Å and 1 Sr at 2.56 Å, where O had 3 Ge at 1.91 to 2.08 Å and 1 Sr at 2.49 Å. At a charge of +1, with one unpaired electron and 73% of the atoms' spin on one C and one O, it has 1 O at 1.29 Å and 2 Ge at 1.89 to 1.93 Å, where O had 3 Ge at 1.91 to 2.08 Å and 1 Sr at 2.49 Å (of which 1 Sr is now 4.28 Å away and 1 Ge is now 3.47 Å away), and lies 2.0 Å off the site. At a charge of +4, it has 2 O at 1.24 to 1.29 Å and 1 Ge at 1.91 Å, where O had 3 Ge at 1.91 to 2.08 Å and 1 Sr at 2.49 Å (of which 1 Sr is now 3.33 Å away and 2 Ge are now 2.63 to 3.34 Å away), and lies 1.3 Å off the site, and one O atom has moved 1.9 Å towards the defect's site.", "These energies put the crystal 51 meV per atom above its competing phases of other formulas, so it is taken as level with them, which narrows the chemical potentials' range or fixes them.", "The closed shell at a charge of 0 came out unstable beside a stable open one, from whose structure it wasn't started. So a lower form or spin of it may have been missed, and its energy and levels aren't settled. That charge may be the lowest in mid-gap, so the energy there isn't settled.", "These numbers aren't settled, and are only for information. The charges that came out stable are +4, +1, −1 and −2. With the Fermi level at the valence-band top, the formation energy came out at 5.49 eV at a charge of 0. Counted from the valence-band top, the runs put the level (+1/−1) at 2.92 eV.", "O₂ is taken as no richer than at 1000 K and 1 bar, and all else is at 0 K. With the Fermi level near enough to the valence-band top its energy is below zero, so it would form until it had pushed the Fermi level back. No growth is in equilibrium with so unstable a crystal. Its own atoms' chemical potentials are on average 0.05 eV higher than those that are used, and one element's may be many times that, which would shift the formation energies, but not the levels.", "The size correction reaches 2.4 eV, so the energy at a charge of +4 is less sure. Its structure at a charge of 0 isn't described here, and may differ by bonds that are broken or made. No charge more positive than +4 was calculated, though it may reach one, so a level may be missing, and the formation energy too high. At a charge of +1 it has moved so far that it is really an interstitial beside a vacancy. Only the nearest neighbours are listed, so longer bonds may be left out. HSE06 often makes so wide a gap too narrow, by a few tenths of an eV or, in the widest, by over 2 eV, so levels may lie further from one edge or both than is given, and one just inside the true gap may be missed. The edges' error also passes into the formation energies of charged states, and of those with a shallow or localised carrier.", "At one or more charges, the potentials at the distant atoms, on which the correction for the supercell's size is aligned, disagree among themselves. So that correction is unusually uncertain there, and the values that it's likeliest to spoil aren't given."]}, "run_times": {"this_property": ["Our DFT code, r²SCAN single point (13 atoms, 60 k-points): 10 s on 4 vCPUs (Intel Xeon).", "Our DFT code, HSE06 single point with band energies (13 atoms, 32 k-points, bands at 2 k-points): 39 s on 16 vCPUs (Intel Xeon).", "Our DFT code, r²SCAN single point with band energies (13 atoms, 135 k-points, bands at 4 k-points): 15 s on 4 vCPUs (Intel Xeon).", "Our DFT code, r²SCAN DFPT Γ-point phonons, permittivity and Born charges with their ground state (13 atoms, 60 k-points, further k-points of its own for the field's response): 25 s on 16 vCPUs (AMD EPYC).", "pydefect, finite-size charge corrections, 33 runs: 2 to 4 s each on 4 vCPUs, summing to 82 s.", "Our DFT code, r²SCAN single point, 8 runs (78 atoms, 1 k-point): from 54 s (charged cell) to 2.5 min (spin-polarised, charged cell) on 4 vCPUs (Intel Xeon), summing to 12 min.", "Its runs, timed or not, include those on the perfect crystal, and any on an element, but not those behind its hull of competing phases."]}}